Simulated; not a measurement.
{"material": "MoNi₄ on O-terminated diamond(001)", "family": "contacts to diamond", "design": {"semiconductor": "diamond", "face": "(001)", "contact": "MoNi4", "termination": "O"}, "name": "MoNi₄ on O-terminated diamond(001)", "semiconductor": "diamond", "semiconductor_face": "(001)", "contact": "MoNi4", "contact_structure": "relaxed from COD 1523776", "contact_space_group": "I4/m", "spin": "none, so any magnetic order is left out", "terminating_element": "O", "segregated_element": null, "method": "Periodic cells of alternating semiconductor and contact, each with two interfaces and its own orientation of the contact, which takes the strain. The learned potential PET-MAD chose each cell's endings and arrangement. Our DFT code then relaxed all but the semiconductor's middle in r²SCAN (PAW, 480 eV). A barrier joins r²SCAN's Fermi level to the bulk's HSE06 band edges through the electrostatic potential in that middle, with spin–orbit coupling in the valence edge. It and the interface energy are means of the cell's two interfaces. The interface energy is against the bulk semiconductor and the strained contact, whose strain energy is the learned potential's, at the chemical potentials given, which are in the middle of any range that is left free, and against the pure element for any added atoms. That with no reservoir has each cell at the potentials that favour it least, of those that the two crystals allow. A relaxation has settled once its forces are under 0.12 eV/Å and the next step promises under 0.03 eV, or once they are under 0.35 eV/Å and two steps have gained under 0.03 eV.", "check_against_measurements": {"summary": "This method failed its comparison with measurements on such contacts. Against published hole barriers of 38 contacts on bare or terminated diamond, it was 0.62 eV off (root mean square), and 0.31 eV too high on average. The difference between two contacts or terminations was 0.66 eV off, which ties with the 0.67 eV of predicting none. Compounds and interface energies are unchecked. That comparison came before terminated faces were made to keep their order, and a rerun of most of those cases was no better. The calculated gap is 5.30 eV, against a measured 5.47 (as quoted by Baumann and Nemanich, Journal of Applied Physics 83, 2072, 1998). So these values are this method's, and aren't known to be a real contact's.", "properties": {}}, "notes": ["the interface energy includes the added atoms' binding, against their own gas or crystal, so it can be negative", "every interface is clean and at 0 K; the search lets the outer 3 to 4 Å of each crystal mix, which for a reactive metal can take up most or all of the contact, as that may be only 11 Å thick", "the search is short and can miss the lowest arrangement, and the barriers have no image lowering or band bending", "the k-mesh is shifted to leave out the zone's centre, so states at a band's very edge aren't sampled; a negative barrier means that the Fermi level lies in the band, and its size is rough", "VASP supplied the band edges' small steps from the k-mesh to the true extrema, and the spin–orbit shift", "each face has one terminating atom for each of its outer atoms, and the search favoured arrangements that keep that layer on it under the contact"], "electron_barrier_eV": 3.55, "hole_barrier_eV": 1.75, "hse06_band_gap_eV": 5.3, "interface_energy_J_per_m2": -0.67, "interface_energy_with_no_reservoir_J_per_m2": -0.67, "values_are": "means over the cells", "cells_without_a_result": 0, "barrier_standard_error_eV": 0.37, "barrier_standard_error_is": "from the 0.52 eV by which such a contact's cells usually scatter", "chemical_potentials_against_the_elements_eV": {"C": 0.0, "Mo": -0.09, "Ni": -0.02}, "cells": [{"contact_face": "(001)", "contact_strains_percent": [-0.7, -0.7], "area_angstrom2": 31.7, "formula": "C100Mo8Ni32O10", "electron_barrier_eV": 3.45, "hole_barrier_eV": 1.85, "interface_energy_J_per_m2": -0.66, "rough_electron_barriers_at_the_semiconductors_upper_and_lower_faces_from_the_field_in_its_middle_eV": [3.58, 3.32], "k_mesh": [6, 6, 1], "largest_force_eV_per_angstrom": 0.335, "relaxation_settled": true, "thickest_mixed_layer_angstrom": 0.0, "contact_atoms": 40, "contact_atoms_over_3.6_angstrom_from_the_semiconductors": 30, "structure_from_the_learned_potential": {"lattice_angstrom": [[2.518, 5.035, 0.0], [-5.035, 2.518, 0.0], [1.468, -2.425, 34.705]], "species": ["Mo", "Ni", "Ni", "Ni", "Ni", "Ni", "Ni", "Ni", "Ni", "Mo", "O", "O", "O", "O", "O", "C", "C", "C", "C", "C", "C", "C", "C", "C", "C", "C", "C", "C", "C", "C", "C", "C", "C", "C", "C", "C", "C", "C", "C", "C", "C", "C", "C", "C", "C", "C", "C", "C", "C", "C", "C", "C", "C", "C", "C", "C", "C", "C", "C", "C", "C", "C", "C", "C", "C", "C", "C", "C", "C", "C", "C", "C", "C", "C", "C", "C", "C", "C", "C", "C", "C", "C", "C", "C", "C", "C", "C", "C", "C", "C", "C", "C", "C", "C", "C", "C", "C", "C", "C", "C", "C", "C", "C", "C", "C", "C", "C", "C", "C", "C", "C", "C", "C", "C", "C", "O", "O", "O", "O", "O", "Mo", "Ni", "Ni", "Ni", "Ni", "Ni", "Ni", "Ni", "Ni", "Mo", "Mo", "Ni", "Ni", "Ni", "Ni", "Mo", "Ni", "Ni", "Ni", "Ni", "Mo", "Ni", "Ni", "Ni", "Ni", "Mo", "Ni", "Ni", "Ni", "Ni"], "cartesian_positions_angstrom": [[-1.104, 0.625, -11.568], [-0.654, 4.121, -11.528], [-2.168, 6.128, -11.505], [-2.635, 2.674, -11.498], [0.898, 2.164, -11.473], [-0.419, 5.904, -9.948], [-4.324, 2.888, -9.845], [-0.952, 2.345, -9.809], [1.176, 3.963, -9.804], [-2.466, 4.576, -9.235], [0.503, 2.443, -8.527], [-0.705, 5.074, -8.266], [-1.832, 2.8, -8.145], [1.401, 5.075, -7.857], [-3.956, 2.466, -7.843], [0.105, 5.042, -7.179], [-2.647, 2.553, -7.137], [0.558, 2.501, -7.093], [-2.919, 5.02, -7.016], [2.505, 5.02, -7.004], [0.059, 3.773, -6.298], [-2.514, 1.268, -6.279], [0.056, 1.263, -6.21], [-2.595, 3.781, -6.209], [-2.55, 6.261, -6.192], [-1.262, 3.761, -5.405], [-1.247, 1.293, -5.368], [-1.261, 6.257, -5.352], [1.254, 3.806, -5.303], [-3.781, 3.749, -5.27], [-1.245, 5.016, -4.468], [-1.259, 2.526, -4.469], [1.255, 5.047, -4.444], [-3.775, 2.497, -4.431], [1.252, 2.52, -4.426], [0.0, 5.036, -3.561], [-2.518, 2.518, -3.561], [-2.518, 5.036, -3.561], [0.0, 0.0, -3.561], [0.0, 2.518, -3.561], [0.0, 6.294, -2.67], [-2.518, 3.777, -2.67], [-2.518, 6.294, -2.67], [0.0, 1.259, -2.67], [0.0, 3.777, -2.67], [1.259, 3.777, -1.78], [-1.259, 1.259, -1.78], [-1.259, 3.777, -1.78], [-1.259, 6.294, -1.78], [-3.777, 3.777, -1.78], [1.259, 5.036, -0.89], [-1.259, 2.518, -0.89], [-1.259, 5.036, -0.89], [-3.777, 2.518, -0.89], [1.259, 2.518, -0.89], [-2.518, 5.036, 0.0], [0.0, 0.0, 0.0], [0.0, 2.518, 0.0], [0.0, 5.036, 0.0], [-2.518, 2.518, 0.0], [-2.518, 6.294, 0.89], [0.0, 1.259, 0.89], [0.0, 3.777, 0.89], [-2.518, 1.259, 0.89], [-2.518, 3.777, 0.89], [-1.259, 3.777, 1.78], [-1.259, 6.294, 1.78], [-3.777, 3.777, 1.78], [1.259, 3.777, 1.78], [-1.259, 1.259, 1.78], [-1.259, 5.036, 2.67], [-3.777, 2.518, 2.67], [1.259, 2.518, 2.67], [1.259, 5.036, 2.67], [-1.259, 2.518, 2.67], [0.0, 2.518, 3.561], [0.0, 5.036, 3.561], [-2.518, 2.518, 3.561], [-2.518, 5.036, 3.561], [0.0, 0.0, 3.561], [-2.513, 1.261, 4.45], [-0.003, 3.779, 4.453], [-0.004, 1.256, 4.45], [-2.51, 6.293, 4.453], [-2.523, 3.777, 4.45], [-1.255, 6.294, 5.336], [-1.262, 3.772, 5.339], [-3.783, 3.781, 5.338], [1.262, 3.778, 5.34], [-1.258, 1.255, 5.342], [-3.775, 2.522, 6.218], [-1.255, 5.028, 6.222], [1.256, 2.526, 6.232], [-1.257, 2.508, 6.233], [1.265, 5.035, 6.234], [-2.513, 5.041, 7.088], [-2.525, 2.503, 7.093], [0.0, 5.013, 7.119], [0.01, 0.021, 7.12], [0.004, 2.518, 7.15], [-2.508, 3.766, 7.949], [-2.497, 6.336, 7.966], [-0.012, 6.253, 7.976], [0.02, 1.284, 8.068], [-0.002, 3.751, 8.062], [-1.252, 6.296, 8.876], [-1.332, 3.754, 8.912], [1.33, 3.769, 8.907], [-1.31, 1.266, 8.912], [-3.691, 3.783, 8.933], [-1.65, 5.03, 9.688], [1.259, 5.04, 9.697], [-3.299, 5.054, 9.751], [-3.381, 2.496, 9.76], [-1.701, 2.501, 9.793], [1.201, 5.04, 10.902], [-1.167, 5.02, 10.969], [-3.884, 2.494, 11.059], [-3.598, 5.16, 11.078], [-1.271, 2.457, 11.091], [-2.182, 5.855, 12.441], [-0.728, 3.751, 12.475], [-2.615, 2.19, 12.522], [-4.201, 4.177, 12.593], [1.324, 5.22, 12.722], [-0.458, 5.48, 14.28], [-2.441, 4.028, 14.293], [-4.393, 2.489, 14.295], [1.077, 3.481, 14.307], [-0.919, 2.014, 14.338], [-2.188, 5.759, 16.087], [1.336, 5.241, 16.064], [-2.695, 2.239, 16.08], [0.858, 1.724, 16.095], [-0.67, 3.767, 16.093], [-0.922, 1.981, 17.857], [-2.44, 3.988, 17.866], [1.08, 3.504, 17.861], [-0.409, 5.505, 17.86], [-4.444, 2.498, 17.859], [-2.184, 5.761, 19.634], [1.337, 5.245, 19.634], [-2.698, 2.238, 19.632], [0.85, 1.73, 19.634], [-0.665, 3.76, 19.634], [-0.923, 1.985, 21.398], [-2.448, 3.98, 21.409], [1.076, 3.508, 21.431], [-0.395, 5.495, 21.421], [-4.436, 2.504, 21.409]]}, "structure_relaxed_in_r2scan": {"lattice_angstrom": [[2.518, 5.035, 0.0], [-5.035, 2.518, 0.0], [1.464, -2.45, 34.761]], "species": ["Mo", "Ni", "Ni", "Ni", "Ni", "Ni", "Ni", "Ni", "Ni", "Mo", "O", "O", "O", "O", "O", "C", "C", "C", "C", "C", "C", "C", "C", "C", "C", "C", "C", "C", "C", "C", "C", "C", "C", "C", "C", "C", "C", "C", "C", "C", "C", "C", "C", "C", "C", "C", "C", "C", "C", "C", "C", "C", "C", "C", "C", "C", "C", "C", "C", "C", "C", "C", "C", "C", "C", "C", "C", "C", "C", "C", "C", "C", "C", "C", "C", "C", "C", "C", "C", "C", "C", "C", "C", "C", "C", "C", "C", "C", "C", "C", "C", "C", "C", "C", "C", "C", "C", "C", "C", "C", "C", "C", "C", "C", "C", "C", "C", "C", "C", "C", "C", "C", "C", "C", "C", "O", "O", "O", "O", "O", "Mo", "Ni", "Ni", "Ni", "Ni", "Ni", "Ni", "Ni", "Ni", "Mo", "Mo", "Ni", "Ni", "Ni", "Ni", "Mo", "Ni", "Ni", "Ni", "Ni", "Mo", "Ni", "Ni", "Ni", "Ni", "Mo", "Ni", "Ni", "Ni", "Ni"], "cartesian_positions_angstrom": [[-1.098, 0.638, -11.604], [-0.644, 4.132, -11.567], [-2.142, 6.161, -11.546], [-2.629, 2.671, -11.554], [0.914, 2.191, -11.514], [-0.416, 5.927, -9.965], [-4.293, 2.909, -9.87], [-0.963, 2.376, -9.828], [1.181, 3.992, -9.836], [-2.46, 4.613, -9.213], [0.515, 2.447, -8.55], [-0.674, 5.075, -8.283], [-1.828, 2.795, -8.133], [1.413, 5.082, -7.843], [-3.942, 2.479, -7.842], [0.124, 5.054, -7.187], [-2.648, 2.551, -7.131], [0.559, 2.511, -7.114], [-2.906, 5.023, -7.024], [2.519, 5.026, -7.003], [0.062, 3.78, -6.311], [-2.503, 1.27, -6.277], [0.058, 1.279, -6.222], [-2.588, 3.78, -6.209], [-2.546, 6.272, -6.189], [-1.255, 3.766, -5.415], [-1.24, 1.298, -5.367], [-1.251, 6.264, -5.356], [1.255, 3.8, -5.303], [-3.78, 3.751, -5.277], [-1.247, 5.016, -4.476], [-1.258, 2.534, -4.476], [1.259, 5.052, -4.45], [-3.779, 2.5, -4.435], [1.251, 2.517, -4.423], [0.0, 5.036, -3.561], [-2.518, 2.518, -3.561], [-2.518, 5.036, -3.561], [0.0, 0.0, -3.561], [0.0, 2.518, -3.561], [0.0, 6.294, -2.67], [-2.518, 3.777, -2.67], [-2.518, 6.294, -2.67], [0.0, 1.259, -2.67], [0.0, 3.777, -2.67], [1.259, 3.777, -1.78], [-1.259, 1.259, -1.78], [-1.259, 3.777, -1.78], [-1.259, 6.294, -1.78], [-3.777, 3.777, -1.78], [1.259, 5.036, -0.89], [-1.259, 2.518, -0.89], [-1.259, 5.036, -0.89], [-3.777, 2.518, -0.89], [1.259, 2.518, -0.89], [-2.518, 5.036, 0.0], [0.0, 0.0, 0.0], [0.0, 2.518, 0.0], [0.0, 5.036, 0.0], [-2.518, 2.518, 0.0], [-2.518, 6.294, 0.89], [0.0, 1.259, 0.89], [0.0, 3.777, 0.89], [-2.518, 1.259, 0.89], [-2.518, 3.777, 0.89], [-1.259, 3.777, 1.78], [-1.259, 6.294, 1.78], [-3.777, 3.777, 1.78], [1.259, 3.777, 1.78], [-1.259, 1.259, 1.78], [-1.259, 5.036, 2.67], [-3.777, 2.518, 2.67], [1.259, 2.518, 2.67], [1.259, 5.036, 2.67], [-1.259, 2.518, 2.67], [0.0, 2.518, 3.561], [0.0, 5.036, 3.561], [-2.518, 2.518, 3.561], [-2.518, 5.036, 3.561], [0.0, 0.0, 3.561], [-2.524, 1.26, 4.446], [-0.002, 3.777, 4.449], [-0.005, 1.259, 4.45], [-2.522, 6.292, 4.449], [-2.52, 3.776, 4.448], [-1.264, 6.296, 5.336], [-1.259, 3.769, 5.339], [-3.78, 3.78, 5.335], [1.255, 3.782, 5.341], [-1.266, 1.256, 5.339], [-3.78, 2.527, 6.22], [-1.257, 5.028, 6.218], [1.252, 2.526, 6.228], [-1.257, 2.506, 6.232], [1.261, 5.037, 6.236], [-2.515, 5.043, 7.093], [-2.525, 2.499, 7.096], [-0.004, 5.004, 7.124], [0.005, 0.029, 7.127], [0.0, 2.525, 7.153], [-2.524, 3.764, 7.946], [-2.502, 6.343, 7.973], [-0.016, 6.247, 7.98], [0.008, 1.289, 8.07], [-0.014, 3.751, 8.073], [-1.258, 6.292, 8.885], [-1.344, 3.756, 8.916], [1.318, 3.774, 8.908], [-1.314, 1.268, 8.918], [-3.705, 3.782, 8.932], [-1.649, 5.032, 9.695], [1.254, 5.041, 9.704], [-3.31, 5.052, 9.745], [-3.403, 2.503, 9.767], [-1.712, 2.504, 9.795], [1.199, 5.044, 10.908], [-1.181, 5.022, 10.969], [-3.896, 2.493, 11.055], [-3.604, 5.16, 11.071], [-1.286, 2.454, 11.092], [-2.184, 5.835, 12.465], [-0.756, 3.719, 12.497], [-2.632, 2.166, 12.545], [-4.167, 4.209, 12.611], [1.347, 5.195, 12.714], [-0.446, 5.465, 14.29], [-2.434, 4.022, 14.318], [-4.386, 2.475, 14.308], [1.084, 3.484, 14.352], [-0.91, 2.002, 14.355], [-2.171, 5.753, 16.108], [1.346, 5.248, 16.078], [-2.678, 2.238, 16.095], [0.854, 1.712, 16.105], [-0.666, 3.741, 16.108], [-0.913, 1.969, 17.885], [-2.43, 3.99, 17.883], [1.098, 3.497, 17.874], [-0.406, 5.494, 17.878], [-4.432, 2.48, 17.879], [-2.18, 5.752, 19.643], [1.342, 5.244, 19.657], [-2.682, 2.23, 19.656], [0.85, 1.72, 19.661], [-0.653, 3.738, 19.655], [-0.922, 1.978, 21.421], [-2.435, 3.984, 21.424], [1.089, 3.496, 21.457], [-0.4, 5.49, 21.452], [-4.432, 2.483, 21.424]]}}, {"contact_face": "(001)", "contact_strains_percent": [-0.7, -0.7], "area_angstrom2": 31.7, "formula": "C95Mo8Ni32O10", "electron_barrier_eV": 3.64, "hole_barrier_eV": 1.65, "interface_energy_J_per_m2": -0.68, "rough_electron_barriers_at_the_semiconductors_upper_and_lower_faces_from_the_field_in_its_middle_eV": [3.52, 3.77], "k_mesh": [6, 6, 1], "largest_force_eV_per_angstrom": 0.281, "relaxation_settled": true, "thickest_mixed_layer_angstrom": 0.0, "contact_atoms": 40, "contact_atoms_over_3.6_angstrom_from_the_semiconductors": 30, "structure_from_the_learned_potential": {"lattice_angstrom": [[-5.035, -2.518, 0.0], [2.518, -5.035, 0.0], [-3.573, 1.286, 33.855]], "species": ["Mo", "Ni", "Ni", "Ni", "Ni", "Mo", "Ni", "Ni", "Ni", "Ni", "O", "O", "O", "O", "O", "C", "C", "C", "C", "C", "C", "C", "C", "C", "C", "C", "C", "C", "C", "C", "C", "C", "C", "C", "C", "C", "C", "C", "C", "C", "C", "C", "C", "C", "C", "C", "C", "C", "C", "C", "C", "C", "C", "C", "C", "C", "C", "C", "C", "C", "C", "C", "C", "C", "C", "C", "C", "C", "C", "C", "C", "C", "C", "C", "C", "C", "C", "C", "C", "C", "C", "C", "C", "C", "C", "C", "C", "C", "C", "C", "C", "C", "C", "C", "C", "C", "C", "C", "C", "C", "C", "C", "C", "C", "C", "C", "C", "C", "C", "C", "O", "O", "O", "O", "O", "Ni", "Ni", "Ni", "Mo", "Ni", "Ni", "Ni", "Ni", "Ni", "Mo", "Mo", "Ni", "Ni", "Ni", "Ni", "Mo", "Ni", "Ni", "Ni", "Ni", "Mo", "Ni", "Ni", "Ni", "Ni", "Mo", "Ni", "Ni", "Ni", "Ni"], "cartesian_positions_angstrom": [[0.003, -5.041, -12.532], [2.502, -5.026, -12.51], [-2.484, -2.513, -12.504], [-2.51, -5.061, -12.502], [-0.02, -2.536, -12.502], [-3.772, -3.778, -10.826], [-1.247, -6.306, -10.781], [-1.288, -3.791, -10.736], [1.244, -3.773, -10.73], [-1.189, -1.264, -10.688], [1.247, -5.047, -9.283], [-1.24, -2.515, -9.272], [-3.772, -2.555, -9.266], [-3.744, -4.969, -9.253], [-1.27, -5.088, -9.184], [1.254, -5.454, -7.992], [-1.259, -2.116, -7.98], [-1.253, -5.046, -7.958], [-3.758, -4.594, -7.944], [-3.763, -2.922, -7.944], [0.006, -5.082, -7.149], [-0.009, -0.075, -7.132], [-2.509, -4.98, -7.138], [0.01, -2.43, -7.132], [-2.503, -2.509, -7.118], [0.024, -3.755, -6.286], [-2.534, -6.301, -6.285], [-0.052, -6.304, -6.205], [-2.462, -3.755, -6.202], [-0.008, -1.256, -6.166], [1.26, -3.776, -5.366], [-1.283, -6.292, -5.343], [-1.23, -3.768, -5.339], [-3.764, -3.768, -5.317], [-1.275, -1.261, -5.316], [1.25, -5.033, -4.451], [-1.261, -5.031, -4.454], [-3.768, -5.033, -4.452], [-3.779, -2.509, -4.443], [-1.254, -2.516, -4.441], [0.0, -5.036, -3.561], [0.0, -2.518, -3.561], [0.0, 0.0, -3.561], [-2.518, -5.036, -3.561], [-2.518, -2.518, -3.561], [0.0, -3.777, -2.67], [0.0, -1.259, -2.67], [-2.518, -6.294, -2.67], [-2.518, -3.777, -2.67], [-2.518, -1.259, -2.67], [-1.259, -1.259, -1.78], [1.259, -3.777, -1.78], [-3.777, -3.777, -1.78], [-1.259, -6.294, -1.78], [-1.259, -3.777, -1.78], [1.259, -5.036, -0.89], [1.259, -2.518, -0.89], [-3.777, -2.518, -0.89], [-1.259, -5.036, -0.89], [-1.259, -2.518, -0.89], [0.0, -2.518, 0.0], [0.0, 0.0, 0.0], [-2.518, -5.036, 0.0], [-2.518, -2.518, 0.0], [0.0, -5.036, 0.0], [0.0, -1.259, 0.89], [-2.518, -6.294, 0.89], [-2.518, -3.777, 0.89], [-2.518, -1.259, 0.89], [0.0, -3.777, 0.89], [1.259, -3.777, 1.78], [-3.777, -3.777, 1.78], [-1.259, -6.294, 1.78], [-1.259, -3.777, 1.78], [-1.259, -1.259, 1.78], [1.259, -2.518, 2.67], [-3.777, -2.518, 2.67], [-1.259, -5.036, 2.67], [-1.259, -2.518, 2.67], [1.259, -5.036, 2.67], [2.518, -5.036, 3.561], [-2.518, -5.036, 3.561], [-2.518, -2.518, 3.561], [0.0, -5.036, 3.561], [0.0, -2.518, 3.561], [0.001, -6.297, 4.441], [-2.525, -3.776, 4.445], [0.001, -1.256, 4.447], [-0.002, -3.77, 4.449], [-2.513, -6.302, 4.449], [-1.274, -3.772, 5.314], [-1.255, -1.236, 5.318], [-1.266, -6.309, 5.332], [1.272, -3.754, 5.354], [-3.776, -3.782, 5.358], [-1.262, -2.487, 6.169], [-1.272, -5.06, 6.187], [1.258, -4.998, 6.238], [-3.773, -2.548, 6.259], [-3.769, -5.021, 6.294], [-0.034, -5.017, 7.06], [-0.063, -2.511, 7.092], [-2.467, -2.517, 7.095], [2.495, -5.005, 7.162], [-2.464, -5.032, 7.199], [-2.512, -1.246, 7.908], [-0.373, -3.774, 7.915], [-2.013, -3.745, 7.989], [-0.144, -1.262, 7.99], [-2.417, -6.283, 8.114], [-1.408, -1.23, 8.738], [-1.118, -6.299, 8.754], [-4.29, -3.859, 8.909], [0.13, -3.834, 9.186], [-2.192, -3.659, 9.348], [1.771, -3.815, 9.938], [-1.087, -6.341, 10.735], [-0.94, -3.76, 10.739], [-3.618, -3.76, 10.742], [-1.082, -1.187, 10.811], [-2.337, -5.042, 12.406], [-4.844, -2.457, 12.443], [0.2, -2.498, 12.455], [-2.294, -2.526, 12.466], [0.211, -5.009, 12.492], [-3.571, -3.757, 14.24], [-1.065, -3.75, 14.245], [-1.041, -1.253, 14.246], [-1.059, -6.27, 14.214], [1.476, -3.742, 14.23], [0.208, -5.015, 16.015], [-4.831, -2.481, 16.006], [-2.308, -5.027, 16.011], [0.197, -2.502, 16.014], [-2.302, -2.49, 16.012], [-3.57, -3.756, 17.781], [-1.056, -3.746, 17.787], [-1.047, -1.25, 17.788], [-1.062, -6.276, 17.789], [1.478, -3.752, 17.789], [0.205, -5.014, 19.558], [-4.836, -2.493, 19.565], [-2.304, -5.024, 19.562], [0.199, -2.506, 19.564], [-2.302, -2.487, 19.558]]}, "structure_relaxed_in_r2scan": {"lattice_angstrom": [[-5.035, -2.518, 0.0], [2.518, -5.035, 0.0], [-3.54, 1.304, 33.883]], "species": ["Mo", "Ni", "Ni", "Ni", "Ni", "Mo", "Ni", "Ni", "Ni", "Ni", "O", "O", "O", "O", "O", "C", "C", "C", "C", "C", "C", "C", "C", "C", "C", "C", "C", "C", "C", "C", "C", "C", "C", "C", "C", "C", "C", "C", "C", "C", "C", "C", "C", "C", "C", "C", "C", "C", "C", "C", "C", "C", "C", "C", "C", "C", "C", "C", "C", "C", "C", "C", "C", "C", "C", "C", "C", "C", "C", "C", "C", "C", "C", "C", "C", "C", "C", "C", "C", "C", "C", "C", "C", "C", "C", "C", "C", "C", "C", "C", "C", "C", "C", "C", "C", "C", "C", "C", "C", "C", "C", "C", "C", "C", "C", "C", "C", "C", "C", "C", "O", "O", "O", "O", "O", "Ni", "Ni", "Ni", "Mo", "Ni", "Ni", "Ni", "Ni", "Ni", "Mo", "Mo", "Ni", "Ni", "Ni", "Ni", "Mo", "Ni", "Ni", "Ni", "Ni", "Mo", "Ni", "Ni", "Ni", "Ni", "Mo", "Ni", "Ni", "Ni", "Ni"], "cartesian_positions_angstrom": [[-0.007, -5.068, -12.551], [2.504, -5.043, -12.514], [-2.501, -2.54, -12.51], [-2.533, -5.088, -12.526], [-0.047, -2.553, -12.512], [-3.787, -3.815, -10.825], [-1.239, -6.323, -10.746], [-1.328, -3.843, -10.739], [1.209, -3.771, -10.775], [-1.166, -1.278, -10.7], [1.246, -5.055, -9.278], [-1.244, -2.545, -9.267], [-3.777, -2.595, -9.27], [-3.759, -4.967, -9.241], [-1.277, -5.096, -9.189], [1.244, -5.471, -7.991], [-1.264, -2.126, -7.977], [-1.262, -5.05, -7.958], [-3.77, -4.598, -7.935], [-3.77, -2.93, -7.939], [-0.004, -5.087, -7.153], [-0.012, -0.082, -7.135], [-2.515, -4.986, -7.134], [0.0, -2.444, -7.124], [-2.516, -2.515, -7.118], [0.024, -3.769, -6.285], [-2.535, -6.313, -6.287], [-0.052, -6.307, -6.206], [-2.462, -3.76, -6.201], [-0.006, -1.261, -6.16], [1.264, -3.778, -5.37], [-1.285, -6.297, -5.342], [-1.231, -3.775, -5.344], [-3.763, -3.772, -5.317], [-1.277, -1.264, -5.315], [1.251, -5.033, -4.452], [-1.259, -5.034, -4.454], [-3.769, -5.038, -4.453], [-3.78, -2.517, -4.442], [-1.255, -2.523, -4.443], [0.0, -5.036, -3.561], [0.0, -2.518, -3.561], [0.0, 0.0, -3.561], [-2.518, -5.036, -3.561], [-2.518, -2.518, -3.561], [0.0, -3.777, -2.67], [0.0, -1.259, -2.67], [-2.518, -6.294, -2.67], [-2.518, -3.777, -2.67], [-2.518, -1.259, -2.67], [-1.259, -1.259, -1.78], [1.259, -3.777, -1.78], [-3.777, -3.777, -1.78], [-1.259, -6.294, -1.78], [-1.259, -3.777, -1.78], [1.259, -5.036, -0.89], [1.259, -2.518, -0.89], [-3.777, -2.518, -0.89], [-1.259, -5.036, -0.89], [-1.259, -2.518, -0.89], [0.0, -2.518, 0.0], [0.0, 0.0, 0.0], [-2.518, -5.036, 0.0], [-2.518, -2.518, 0.0], [0.0, -5.036, 0.0], [0.0, -1.259, 0.89], [-2.518, -6.294, 0.89], [-2.518, -3.777, 0.89], [-2.518, -1.259, 0.89], [0.0, -3.777, 0.89], [1.259, -3.777, 1.78], [-3.777, -3.777, 1.78], [-1.259, -6.294, 1.78], [-1.259, -3.777, 1.78], [-1.259, -1.259, 1.78], [1.259, -2.518, 2.67], [-3.777, -2.518, 2.67], [-1.259, -5.036, 2.67], [-1.259, -2.518, 2.67], [1.259, -5.036, 2.67], [2.518, -5.036, 3.561], [-2.518, -5.036, 3.561], [-2.518, -2.518, 3.561], [0.0, -5.036, 3.561], [0.0, -2.518, 3.561], [-0.005, -6.296, 4.444], [-2.524, -3.777, 4.449], [0.006, -1.256, 4.454], [0.001, -3.771, 4.446], [-2.518, -6.3, 4.452], [-1.266, -3.778, 5.309], [-1.257, -1.24, 5.316], [-1.264, -6.314, 5.338], [1.264, -3.762, 5.353], [-3.774, -3.79, 5.368], [-1.267, -2.494, 6.163], [-1.27, -5.065, 6.184], [1.26, -5.001, 6.23], [-3.772, -2.551, 6.26], [-3.768, -5.033, 6.298], [-0.034, -5.025, 7.054], [-0.061, -2.522, 7.092], [-2.467, -2.532, 7.106], [2.5, -5.026, 7.169], [-2.462, -5.049, 7.206], [-2.502, -1.248, 7.905], [-0.37, -3.787, 7.91], [-2.007, -3.762, 7.994], [-0.13, -1.281, 7.996], [-2.397, -6.3, 8.111], [-1.397, -1.229, 8.734], [-1.1, -6.31, 8.751], [-4.292, -3.876, 8.934], [0.133, -3.859, 9.184], [-2.182, -3.671, 9.343], [1.786, -3.789, 9.924], [-1.076, -6.381, 10.738], [-0.91, -3.817, 10.743], [-3.614, -3.762, 10.76], [-1.055, -1.184, 10.808], [-2.332, -5.065, 12.415], [-4.829, -2.467, 12.453], [0.208, -2.504, 12.46], [-2.262, -2.552, 12.462], [0.224, -5.021, 12.508], [-3.552, -3.766, 14.249], [-1.038, -3.765, 14.251], [-1.029, -1.249, 14.262], [-1.03, -6.276, 14.218], [1.482, -3.754, 14.241], [0.228, -5.018, 16.035], [-4.802, -2.488, 16.014], [-2.295, -5.029, 16.014], [0.222, -2.501, 16.029], [-2.289, -2.503, 16.024], [-3.552, -3.76, 17.786], [-1.032, -3.757, 17.802], [-1.036, -1.251, 17.802], [-1.042, -6.273, 17.808], [1.493, -3.767, 17.809], [0.224, -5.019, 19.575], [-4.811, -2.506, 19.587], [-2.292, -5.018, 19.584], [0.224, -2.505, 19.574], [-2.295, -2.502, 19.574]]}}], "run_times": ["structure search with the learned potential PET-MAD, 2 runs (145 to 150 atoms): 1,189 to 1,475 s each on 16 vCPUs (AMD EPYC).", "r²SCAN relaxation in our DFT code, 2 runs (145 to 150 atoms): 141 to 262 s each on 16 vCPUs (AMD EPYC).", "r²SCAN single point in our DFT code, 2 runs (145 to 150 atoms): 1,439 to 3,289 s each on 16 vCPUs (AMD EPYC, Intel Xeon)."]}